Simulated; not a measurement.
{"formula": "AgInHfTe3", "space_group": "Cmcm", "property": "refractive index and optical absorption", "method": {"name": "r²SCAN+rVV10 by independent particles, moved to HSE06's gap, without excitons, local fields, phonons or spin–orbit coupling", "program": "dft", "known_error": "In our tests on 54 crystals with direct gaps over 1.2 eV, it missed the refractive index measured below the gap by 3% on average, while Abbe numbers were about a quarter too high, and absorption near the edge was often only half the measured."}, "notes": ["The onsets share the error of HSE06's gap. In our tests on nine compounds of Cu with an early transition metal, HSE06 was usually too wide, by 0.3 eV on average, and in two such oxides of Ag it was within 0.25.", "The remaining notes are on the crystal's structure and ground state.", "The ground state's two gaps alone don't show whether spin–orbit coupling has inverted the bands.", "r²SCAN+rVV10 puts Cu's and Ag's filled d levels too high, so such a compound's gap is typically 0.6 to 1.1 eV too narrow, and can close."], "caution": "Some of these results are doubtful; see the notes after them.", "values": {"refractive_index_at_long_wavelengths": 4.26, "electronic_permittivity": 18.1, "refractive_index_at_589_nm": 4.42, "refractive_index_at_589_nm_by_polarisation": {"along a": 4.09, "along b": 4.33, "along c": 4.86}, "birefringence_at_long_wavelengths": 0.477, "birefringence_at_589_nm": 0.764, "abbe_number": null, "onset_of_direct_absorption_at_1_per_μm_eV": 0.57, "onset_above_band_gap_eV": 0.19, "onset_of_direct_absorption_at_10_per_μm_eV": 1.44, "direct_absorption_at_589_nm_per_μm": 46, "efficiency_of_an_ideal_solar_cell_0.5_μm_thick_by_direct_absorption_percent": 8.0}, "structure": {"cell": {"a": 4.139, "b": 14.832, "c": 11.01}, "sites": [["Ag", "4c", 0, 0.4539, 0.25], ["In", "4c", 0, 0.7539, 0.25], ["Hf", "4a", 0, 0, 0], ["Te", "4c", 0, 0.0776, 0.25], ["Te", "8f", 0, 0.3628, 0.036]], "relaxed_in": "r²SCAN+rVV10", "starting_structure": "a calculated one from the Open Quantum Materials Database"}, "ground_state": {"method": "r²SCAN+rVV10", "program": "dft", "energy_above_hull_meV_per_atom": 111, "magnetic_order": "none"}, "notes_on_the_results": {"notes": ["Every transition is moved up by 0.24 eV, which makes the least direct gap 0.47 eV, as in HSE06. The band gap in HSE06 is 0.37 eV, and without phonons nothing is absorbed between the two.", "The transition across r²SCAN+rVV10's least direct gap, at Γ, is weak: its Kane energy 2|p|²/m is 0.40 eV, as a mean over polarisations (0.00 along a, 0.00 along b and 1.2 along c). The first transition at that point whose mean Kane energy is 1 eV or more lies 0.82 eV higher.", "Some polarisation reaches 1 per μm at 0.51 eV, and at 0.77 eV all of them do, a spread of 0.26 eV. By axis, it is first reached at 0.56 eV along a, 0.77 eV along b and 0.51 eV along c.", "Up to 7 eV, the mean ε₂, smoothed by 0.1 eV, has a peak of 20 at 2.4 eV.", "Light of 589 nm lies above the direct gap, so the index there is the real part of a complex one, which we haven't tested and which can change fast with the wavelength. The mean index doesn't rise from 656 nm to 486, where it is 4.94 and 3.88, so it has no Abbe number.", "Sunlight (AM1.5G) offers 67.2 mA/cm² above the band gap of 0.37 eV, of which a film 500 nm thick on a mirror, with no reflection at its front, absorbs 64.4 by direct transitions. With only the radiative loss of a perfect absorber with that gap, a film's efficiency would be 8.0%. That is as uncertain as the absorption near the edge.", "The shift exceeds the gap that it corrects, so the strength of the absorption near the edge is uncertain. If p, d or f levels of Te form a band edge, spin–orbit coupling mixes them, which can brighten a weak or forbidden transition, though not one that parity forbids, and can shrink the spread between polarisations.", "Spin–orbit coupling, which is left out, narrows the least direct gap by 0.10 eV, and may move the onsets by as much.", "Spin–orbit coupling may invert these bands, which would make this spectrum's edge false."]}, "run_times": {"this_property": ["HSE06 single point with band energies, 2 runs (12 atoms, 81 k-points): 67 s (bands at 5 k-points) and 88 s (bands at 6 k-points) on 16 vCPUs (Intel Xeon).", "HSE06 single point (12 atoms, 81 k-points): 60 s on 16 vCPUs (Intel Xeon).", "r²SCAN+rVV10 single point with independent-particle optics (12 atoms, 120 k-points, 60-point k-mesh for the optics, 177 bands, k·p interpolation between the k-points): 85 s on 4 vCPUs (AMD EPYC).", "r²SCAN+rVV10 single point with independent-particle optics (12 atoms, 120 k-points, 1 k-point for the optics, 26 empty bands): 35 s on 4 vCPUs (AMD EPYC).", "Together these used 65 vCPU-minutes."]}}